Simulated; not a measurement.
{"formula": "Gd3Sb5O12", "space_group": "I-43m", "property": "band gap and magnetic moments under pressure", "method": {"name": "r²SCAN, from cells of slightly less and more volume with the shape and atoms relaxed, at 0 K", "program": "dft", "known_error": "In our tests of r²SCAN on nine mostly stiff crystals without moments, the gap's dE/d ln V was on average 1.0 eV from the measured one and its dE/dP 7 meV per GPa, though a soft crystal's error per GPa can be many times that, and those tests say nothing of a magnet's slopes."}, "notes": ["The slopes leave out spin–orbit coupling, which can change them.", "The remaining notes are on the crystal's structure and ground state.", "The gap in r²SCAN is typically 20 to 30% too narrow, by our tests.", "r²SCAN can choose the wrong magnetic order, or give one to a crystal that really has none."], "caution": "Some of these results are doubtful; see the notes after them.", "values": {"gap_slope_with_pressure_meV_per_GPa": null, "gap_slope_with_log_volume_eV": null, "least_direct_gap_slope_with_log_volume_eV": null, "log_moment_slope_with_log_volume": 0.01, "hydrostatic_bulk_modulus_GPa": 68.3}, "structure": {"cell": {"a": 10.886}, "sites": [["Gd", "12d", 0.25, 0.5, 0], ["Sb", "8c", 0.244, 0.244, 0.244], ["Sb", "12e", 0.2817, 0, 0], ["O", "24g", 0.0991, 0.0991, 0.3947], ["O", "24g", 0.1389, 0.1389, 0.6628]], "relaxed_in": "r²SCAN", "starting_structure": "a measured one from the Crystallography Open Database"}, "ground_state": {"method": "r²SCAN", "program": "dft", "energy_above_hull_meV_per_atom": 0, "band_gap_eV": 3.58, "band_gap_with_spin_orbit_eV": 3.57, "magnetic_order": "ferrimagnetic", "kind_of_order_is_decided_in_this_method": false}, "notes_on_the_results": {"notes": ["With 2% less and more volume (steps of 0.02 in ln V), and the shape and atoms relaxed, in the same magnetic order, the pressure changes by +1.42 and −1.31 GPa, which is a bulk modulus of 68.3 GPa.", "The r²SCAN gap changes by −50 meV when squeezed and by +37 meV when stretched. Those make no single slope. The squeezed side alone gives a dE/d ln V of 2.52 eV and the stretched side 1.86, and neither counts as a result.", "The least direct gap changes by −60 meV when squeezed and by +37 meV when stretched. Those make no single slope. The squeezed side alone gives a dE/d ln V of 3.01 eV and the stretched side 1.86, and neither counts as a result.", "The integral of the spin density's size, which is 1.06 μB per atom, changes by −0.02% when squeezed and by +0.02% when stretched, so d ln m/d ln V is 0.01. The net moment doesn't change.", "The remaining notes are on the crystal's structure and ground state.", "The magnetic order is undecided, since the lowest states are too close to rank with confidence."]}, "run_times": {"this_property": ["r²SCAN relaxation in a fixed cell, 5 runs (40 atoms, 4×4×4 k-mesh, spin-polarised): from 44 s (1 step) to 2.7 min (5 steps) on 16 vCPUs (AMD EPYC), summing to 9.4 min.", "r²SCAN single point with band energies, 3 runs (40 atoms, 4×4×4 k-mesh, bands at 30 k-points, spin-polarised): 82 to 89 s each on 16 vCPUs (AMD EPYC), summing to 4.3 min.", "Together these used 3.7 vCPU-hours."]}}